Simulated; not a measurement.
{"formula": "C9H6BrClS", "space_group": "P2_1/c", "property": "spin–orbit splittings at the band edges", "method": {"name": "r²SCAN with spin–orbit coupling", "program": "dft", "known_error": "In our tests on 11 semiconductors with no atom heavier than tellurium, r²SCAN's split-off energies were typically 5% under the measured ones (in Carrier and Wei, arXiv:cond-mat/0403409), while its gaps are usually too narrow, and its spin splittings have had only one test against measurement (Sakano et al., arXiv:1205.3005)."}, "notes": ["The bands, and so the gap, were made self-consistent with spin–orbit coupling, with no atom moved.", "The crystal has an inversion, which with time reversal keeps every level twofold, so no band's spins are split.", "Coordinates of k are in the reciprocal axes of the conventional cell.", "The remaining notes are on the crystal's structure and ground state.", "In a crystal of molecules, the gap in r²SCAN+rVV10 was typically 35 to 45% narrower than by G₀W₀ in our tests."], "structure": {"cell": {"a": 7.187, "b": 13.255, "c": 9.301, "beta": 97.03}, "sites": [["C", "4e", 0.0241, 0.1865, 0.0185], ["C", "4e", 0.0309, 0.5283, 0.1846], ["C", "4e", 0.0471, 0.1111, 0.9112], ["C", "4e", 0.1229, 0.5906, 0.6772], ["C", "4e", 0.1314, 0.5218, 0.7911], ["C", "4e", 0.1572, 0.7193, 0.4901], ["C", "4e", 0.1767, 0.2235, 0.1246], ["C", "4e", 0.1985, 0.5083, 0.2732], ["C", "4e", 0.2107, 0.0602, 0.8858], ["H", "4e", 0.0285, 0.5827, 0.0977], ["H", "4e", 0.1296, 0.2298, 0.709], ["H", "4e", 0.2136, 0.7259, 0.921], ["H", "4e", 0.2615, 0.5071, 0.8599], ["H", "4e", 0.2695, 0.1643, 0.1715], ["H", "4e", 0.3432, 0.0744, 0.9514], ["S", "4e", 0.3053, 0.6618, 0.6244], ["Br", "4e", 0.3516, 0.1861, 0.53], ["Cl", "4e", 0.3994, 0.572, 0.2374]], "relaxed_in": "r²SCAN+rVV10", "starting_structure": "a measured one from the Crystallography Open Database"}, "values": {"r²SCAN_gap_without_the_coupling_eV": 3.27, "r²SCAN_gap_with_the_coupling_eV": 3.27, "valence_top_at": "near k = (0, 0.33, 0)", "conduction_bottom_at": "zone-boundary point k = (0.5, 0, 0)", "valence_spin_splitting_meV": 0, "valence_spin_splitting_coefficient_α_eV_Å": 0, "conduction_spin_splitting_meV": 0, "conduction_spin_splitting_coefficient_α_eV_Å": 0}, "ground_state": {"method": "r²SCAN+rVV10", "program": "dft", "energy_above_hull_meV_per_atom": 159, "magnetic_order": "none"}, "notes_on_the_results": {"notes": ["Without the coupling, neither edge is a threefold level that lies clear of the other bands, so no split-off energy is given.", "The remaining notes are on the crystal's structure and ground state.", "Its volume ends 6% smaller than in the measured structure from which it began. The calculation leaves out thermal and zero-point expansion."]}, "run_times": {"this_property": ["r²SCAN single point, 2 runs (72 atoms): 5 s (12 k-points) and 26 s (48 k-points) on 16 vCPUs.", "r²SCAN single point with band energies, 3 runs (72 atoms, 12 k-points): from 23 s (bands at 15 k-points) to 44 s (bands at 48 k-points) on 16 vCPUs (Intel Xeon), summing to 1.7 min.", "r²SCAN+SOC single point with band energies (72 atoms, 12 k-points, with a search for the band edges over many further k-points): 40 s on 16 vCPUs (Intel Xeon).", "Together these used 46 vCPU-minutes."]}}